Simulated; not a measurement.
{"formula": "Sr2Pt4Zn5", "space_group": "Fmmm", "property": "plasma frequency and Fermi velocity", "method": {"name": "r²SCAN", "program": "The DFT code and BoltzTraP2 26.3.1", "known_error": "In our tests on 28 metals, its plasma frequencies missed the measured ones by 13% in the median and were mostly too high, most of all in the magnets Fe and FeSn, at 1.7 and 2.6 times the measured."}, "notes": ["BoltzTraP2 interpolated the bands from 1144 irreducible k-points. The sums over the Fermi surface are at 300 K, without spin–orbit coupling. The plasma frequency is Drude's, unscreened. All electrons are taken to have one mean free path λ, which isn't calculated. Correlations that make electrons heavier are left out."], "structure": {"cell": {"a": 5.572, "b": 9.905, "c": 15.519}, "sites": [["Sr", "8i", 0, 0, 0.3501], ["Pt", "16m", 0, 0.1557, 0.1265], ["Zn", "4a", 0, 0, 0], ["Zn", "8e", 0.25, 0.25, 0], ["Zn", "8f", 0.25, 0.25, 0.25]], "relaxed_in": "r²SCAN", "starting_structure": "a calculated one from the Alexandria database"}, "values": {"plasma_frequency_eV": 3.8, "rms_fermi_velocity_1e5_m_per_s": 7.09, "resistivity_times_mean_free_path_1e-16_ohm_m2": 25.7, "lowest_plasma_frequency_eV": 2.08, "highest_plasma_frequency_eV": 5.57, "resistivity_times_mean_free_path_along_best_axis_1e-16_ohm_m2": 12.9, "resistivity_times_mean_free_path_along_worst_axis_1e-16_ohm_m2": 67.3}, "ground_state": {"method": "r²SCAN", "program": "dft", "energy_above_hull_meV_per_atom": 49, "magnetic_order": "none"}, "notes_on_the_results": {"notes": ["The plasma frequency is 5.57 eV along c, 2.81 along b and 2.08 along a, with a root mean square of 3.80. On their own k-mesh, these sums have 0.21 states per eV and atom at the Fermi level.", "The resistivity times λ is 12.9 × 10⁻¹⁶ Ω m² along c, 41.6 along b and 67.3 along a, with a harmonic mean of 25.7."]}, "run_times": {"this_property": ["r²SCAN single point with band energies, 7 runs (11 atoms, 240 k-points): from 11 s (bands at 70 k-points) to 31 s (bands at 1,144 k-points) on 16 vCPUs (AMD EPYC), summing to 2.6 min.", "BoltzTraP2, band interpolation and Boltzmann transport, 4 runs (11 atoms): from 6 s (7 bands, 70 irreducible k-points) to 10 s (6 bands, 1,144 irreducible k-points) on 4 vCPUs (Intel Xeon), summing to 29 s.", "Together these used 44 vCPU-minutes."]}}